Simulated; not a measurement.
{"formula": "Mg2B", "space_group": "R3m", "property": "relaxed structure and formation energy", "method": {"name": "r²SCAN", "program": "dft", "known_error": "On alloys and other crystals with few anions or none in our tests, it missed measured formation enthalpies by 0.05 eV per atom and volumes by 1.5% on average. Its competing phases and elements may have used one too. Put on one zero, their energies agreed within 0.13 meV per atom in nine of ten, but about one magnetic run in fifty ended in another state."}, "notes": ["A learned potential took the relaxation's first steps, and DFT finished it. No distortion of lower symmetry was looked for, except any that an order of spins or orbitals brings, so the crystal may be unstable against one.", "The hull is built from a list of measured and predicted phases of these elements, in the same method. Most of those were relaxed by a learned potential and then loosely by DFT, which in a few left the potential's cell as it was.", "The states at the Fermi level are averaged over about 0.1 eV.", "A label such as Mg1 counts that element's sites, in the structure's order.", "The formation energy is relative to hcp Mg and α-rhombohedral B."], "structure": {"cell": {"a": 3.143, "c": 33.3}, "sites": [["Mg", "3a", 0, 0, 0], ["Mg", "3a", 0, 0, 0.0989], ["Mg", "3a", 0, 0, 0.2548], ["Mg", "3a", 0, 0, 0.5108], ["B", "3a", 0, 0, 0.3828], ["B", "3a", 0, 0, 0.7162]], "relaxed_in": "r²SCAN", "before_relaxation": {"source": "a calculated one from the Alexandria database", "space_group": "Cm", "cell": {"a": 5.425, "b": 3.147, "c": 11.443, "beta": 100.03}, "sites": [["Mg", "2a", 0, 0, 0], ["Mg", "2a", 0.1066, 0, 0.2955], ["Mg", "2a", 0.2566, 0, 0.764], ["Mg", "2a", 0.5143, 0, 0.5315], ["B", "2a", 0.3867, 0, 0.1479], ["B", "2a", 0.721, 0, 0.1478]]}}, "values": {"formation_energy_eV_per_atom": -0.069, "energy_above_hull_meV_per_atom": 22, "cohesive_energy_eV_per_atom": 3.27, "band_gap_eV": 0.0, "states_at_fermi_level_per_eV_per_atom": 0.3, "unenhanced_sommerfeld_coefficient_mJ_per_K2_per_mol_of_atoms": 0.71, "density_g_per_cm3": 2.08, "volume_Å3_per_atom": 15.82, "magnetic_order": "none", "dimensions_of_bonding": 3, "is_polar": true, "nearest_neighbours_Å": {"B–B": 1.81, "Mg–B": 2.45, "Mg–Mg": 3.14}, "neighbours": {"Mg1": "6 B at 2.45 Å and 9 Mg (6 at 3.14 and 3 at 3.18 Å)", "Mg2": "6 B at 2.45 Å and 9 Mg (6 at 3.14 and 3 at 3.18 Å)", "Mg3": "12 Mg (6 at 3.14, 3 at 3.15 and 3 at 3.18 Å) [cuboctahedron]", "Mg4": "12 Mg (6 at 3.14, 3 at 3.15 and 3 at 3.18 Å) [anticuboctahedron]", "B1": "3 B at 1.81 Å and 6 Mg at 2.45 Å", "B2": "3 B at 1.81 Å and 6 Mg at 2.45 Å"}, "lowest_mixture_of_other_formulas": [{"formula": "MgB2", "space_group": "P6/mmm", "share_of_atoms": 0.5, "formation_energy_eV_per_atom": -0.182, "structure_is_from": "the Materials Project"}, {"formula": "Mg", "share_of_atoms": 0.5}], "energy_above_that_mixture_meV_per_atom": 22}, "notes_on_the_results": {"notes": ["The crystal's relaxation began in space group Cm with 6 atoms in the primitive cell, and ended within 0.03 Å of the higher symmetry of space group R3m.", "Another structure of this formula, one from Alexandria in space group P-3m1, lies 1 meV per atom below the crystal, which counts as a tie, and has nearly the same volume.", "No moments survive from a start with parallel spins."]}, "run_times": {"relaxation_and_ground_state": ["The learned potential PET-MAD, first guess at the structure, which DFT may not use (6 atoms): 12 s on 4 vCPUs (AMD EPYC).", "r²SCAN single point, 3 runs (6 atoms): from 9 s (363 k-points, light settings) to 13 s (363 k-points, spin-polarised, light settings) on 4 vCPUs (AMD EPYC), summing to 32 s.", "r²SCAN relaxation, 2 runs (6 atoms): 10 s (432 k-points, 7 steps) and 15 s (972 k-points, 6 steps) on 16 vCPUs (AMD EPYC).", "r²SCAN single point with band energies (6 atoms, 507 k-points, bands at 617 k-points): 13 s on 16 vCPUs (AMD EPYC).", "Together these used 13 vCPU-minutes."]}}